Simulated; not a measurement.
{"formula": "InGa7N8", "space_group": "Cm", "property": "infrared spectrum", "method": {"name": "r²SCAN, from the harmonic vibrations at Γ and the Born charges", "program": "dft", "known_error": "In our tests of r²SCAN on 200 measured infrared and Raman lines of 41 crystals, half of the frequencies were within 1.6% and nine in ten within 7%, soft ones worst, but no intensity was compared with a measurement."}, "notes": ["By symmetry, the optical modes are 26A′ + 19A″, seen in both Raman and infrared spectra.", "Only a few kinds of bond are examined in naming a mode's motion, so it may also stretch others.", "The lines are at their harmonic, transverse frequencies. Stability away from Γ wasn't calculated. Intensities are areas, averaged over directions and for a mole of the formula as it's written. A relative one has the largest as 100. Brackets give the direction of the field that is absorbed. Only the main shares of the kinetic energy are given.", "The remaining notes are on the crystal's structure and ground state.", "The gap in r²SCAN is typically 20 to 30% too narrow, by our tests."], "values": {"infrared_active_lines": 45, "strongest_line_cm-1": 514, "its_intensity_km_per_mol": 4838, "total_intensity_km_per_mol": 14636, "highest_polar_longitudinal_frequency_cm-1": 725, "lines": [{"frequency_cm-1": 116, "symmetry": "A″ (∥ b)", "relative_intensity": 0, "raman_active": true, "kinetic_energy": "In 52%, Ga 38%"}, {"frequency_cm-1": 121, "symmetry": "A′ (⊥ b)", "relative_intensity": 0, "raman_active": true, "kinetic_energy": "In 49%, Ga 41%"}, {"frequency_cm-1": 133, "symmetry": "A′ (⊥ b)", "relative_intensity": 0, "raman_active": true, "kinetic_energy": "In 58%, Ga 35%"}, {"frequency_cm-1": 137, "symmetry": "A″ (∥ b)", "relative_intensity": 0, "raman_active": true, "kinetic_energy": "Ga 88%"}, {"frequency_cm-1": 155, "symmetry": "A′ (⊥ b)", "relative_intensity": 0, "raman_active": true, "kinetic_energy": "Ga 81%"}, {"frequency_cm-1": 163, "symmetry": "A″ (∥ b)", "relative_intensity": 0, "raman_active": true, "kinetic_energy": "Ga 84%"}, {"frequency_cm-1": 169, "symmetry": "A″ (∥ b)", "relative_intensity": 0, "raman_active": true, "kinetic_energy": "Ga 92%"}, {"frequency_cm-1": 169, "symmetry": "A′ (⊥ b)", "relative_intensity": 0, "raman_active": true, "kinetic_energy": "Ga 92%"}, {"frequency_cm-1": 172, "symmetry": "A″ (∥ b)", "relative_intensity": 0, "raman_active": true, "kinetic_energy": "Ga 92%"}, {"frequency_cm-1": 173, "symmetry": "A′ (⊥ b)", "relative_intensity": 0, "raman_active": true, "kinetic_energy": "Ga 92%"}, {"frequency_cm-1": 174, "symmetry": "A″ (∥ b)", "relative_intensity": 0, "raman_active": true, "kinetic_energy": "Ga 91%"}, {"frequency_cm-1": 178, "symmetry": "A′ (⊥ b)", "relative_intensity": 0, "raman_active": true, "kinetic_energy": "Ga 90%"}, {"frequency_cm-1": 190, "symmetry": "A″ (∥ b)", "relative_intensity": 0, "raman_active": true, "kinetic_energy": "Ga 92%"}, {"frequency_cm-1": 226, "symmetry": "A′ (⊥ b)", "relative_intensity": 0, "raman_active": true, "kinetic_energy": "Ga 90%"}, {"frequency_cm-1": 293, "symmetry": "A′ (⊥ b)", "relative_intensity": 0, "raman_active": true, "kinetic_energy": "Ga 87%"}, {"frequency_cm-1": 304, "symmetry": "A′ (⊥ b)", "relative_intensity": 0, "raman_active": true, "kinetic_energy": "Ga 94%"}, {"frequency_cm-1": 319, "symmetry": "A′ (⊥ b)", "relative_intensity": 0, "raman_active": true, "kinetic_energy": "Ga 88%"}, {"frequency_cm-1": 323, "symmetry": "A″ (∥ b)", "relative_intensity": 0, "raman_active": true, "kinetic_energy": "Ga 83%, In 16%"}, {"frequency_cm-1": 324, "symmetry": "A′ (⊥ b)", "relative_intensity": 0, "raman_active": true, "kinetic_energy": "Ga 98%"}, {"frequency_cm-1": 328, "symmetry": "A″ (∥ b)", "relative_intensity": 0, "raman_active": true, "kinetic_energy": "Ga 99%"}, {"frequency_cm-1": 330, "symmetry": "A′ (⊥ b)", "relative_intensity": 0, "raman_active": true, "kinetic_energy": "Ga 97%"}, {"frequency_cm-1": 514, "symmetry": "A′ (⊥ b)", "relative_intensity": 100, "raman_active": true, "kinetic_energy": "N 84%, Ga 15%", "motion": "stretches Ga–N"}, {"frequency_cm-1": 525, "symmetry": "A″ (∥ b)", "relative_intensity": 64, "raman_active": true, "kinetic_energy": "N 85%", "motion": "stretches Ga–N"}, {"frequency_cm-1": 526, "symmetry": "A′ (⊥ b)", "relative_intensity": 63, "raman_active": true, "kinetic_energy": "N 86%", "motion": "stretches Ga–N"}, {"frequency_cm-1": 540, "symmetry": "A″ (∥ b)", "relative_intensity": 9, "raman_active": true, "kinetic_energy": "N 90%", "motion": "stretches Ga–N"}, {"frequency_cm-1": 546, "symmetry": "A′ (⊥ b)", "relative_intensity": 22, "raman_active": true, "kinetic_energy": "N 89%", "motion": "stretches Ga–N"}, {"frequency_cm-1": 551, "symmetry": "A″ (∥ b)", "relative_intensity": 12, "raman_active": true, "kinetic_energy": "N 90%", "motion": "stretches Ga–N"}, {"frequency_cm-1": 560, "symmetry": "A′ (⊥ b)", "relative_intensity": 2, "raman_active": true, "kinetic_energy": "N 93%", "motion": "stretches Ga–N"}, {"frequency_cm-1": 562, "symmetry": "A″ (∥ b)", "relative_intensity": 8, "raman_active": true, "kinetic_energy": "N 90%", "motion": "stretches Ga–N"}, {"frequency_cm-1": 567, "symmetry": "A′ (⊥ b)", "relative_intensity": 2, "raman_active": true, "kinetic_energy": "N 92%", "motion": "stretches Ga–N"}, {"frequency_cm-1": 582, "symmetry": "A′ (⊥ b)", "relative_intensity": 9, "raman_active": true, "kinetic_energy": "N 92%", "motion": "stretches Ga–N"}, {"frequency_cm-1": 584, "symmetry": "A″ (∥ b)", "relative_intensity": 2, "raman_active": true, "kinetic_energy": "N 92%", "motion": "stretches Ga–N"}, {"frequency_cm-1": 587, "symmetry": "A′ (⊥ b)", "relative_intensity": 1, "raman_active": true, "kinetic_energy": "N 92%", "motion": "stretches Ga–N"}, {"frequency_cm-1": 591, "symmetry": "A′ (⊥ b)", "relative_intensity": 3, "raman_active": true, "kinetic_energy": "N 93%"}, {"frequency_cm-1": 598, "symmetry": "A″ (∥ b)", "relative_intensity": 2, "raman_active": true, "kinetic_energy": "N 92%", "motion": "stretches Ga–N"}, {"frequency_cm-1": 600, "symmetry": "A″ (∥ b)", "relative_intensity": 0, "raman_active": true, "kinetic_energy": "N 92%", "motion": "stretches Ga–N"}, {"frequency_cm-1": 605, "symmetry": "A″ (∥ b)", "relative_intensity": 0, "raman_active": true, "kinetic_energy": "N 91%", "motion": "stretches Ga–N"}, {"frequency_cm-1": 633, "symmetry": "A′ (⊥ b)", "relative_intensity": 0, "raman_active": true, "kinetic_energy": "N 97%", "motion": "stretches Ga–N"}, {"frequency_cm-1": 655, "symmetry": "A′ (⊥ b)", "relative_intensity": 0, "raman_active": true, "kinetic_energy": "N 98%", "motion": "stretches Ga–N"}, {"frequency_cm-1": 664, "symmetry": "A′ (⊥ b)", "relative_intensity": 0, "raman_active": true, "kinetic_energy": "N 99%", "motion": "stretches Ga–N"}, {"frequency_cm-1": 668, "symmetry": "A″ (∥ b)", "relative_intensity": 0, "raman_active": true, "kinetic_energy": "N 99%", "motion": "stretches Ga–N"}, {"frequency_cm-1": 680, "symmetry": "A′ (⊥ b)", "relative_intensity": 0, "raman_active": true, "kinetic_energy": "N 99%", "motion": "stretches Ga–N"}, {"frequency_cm-1": 685, "symmetry": "A″ (∥ b)", "relative_intensity": 0, "raman_active": true, "kinetic_energy": "N 99%", "motion": "stretches Ga–N"}, {"frequency_cm-1": 688, "symmetry": "A′ (⊥ b)", "relative_intensity": 0, "raman_active": true, "kinetic_energy": "N 99%"}, {"frequency_cm-1": 694, "symmetry": "A′ (⊥ b)", "relative_intensity": 0, "raman_active": true, "kinetic_energy": "N 98%"}]}, "structure": {"cell": {"a": 10.509, "b": 6.455, "c": 7.669, "beta": 133.15}, "sites": [["In", "2a", 0, 0, 0], ["Ga", "2a", 0.0865, 0, 0.6668], ["Ga", "2a", 0.501, 0, 0.0054], ["Ga", "2a", 0.578, 0, 0.6665], ["Ga", "4b", 0.2498, 0.2524, 0.5026], ["Ga", "4b", 0.3363, 0.2496, 0.1729], ["N", "2a", 0.2018, 0, 0.0009], ["N", "2a", 0.2747, 0, 0.6686], ["N", "2a", 0.69, 0, 0.0039], ["N", "2a", 0.7544, 0, 0.6489], ["N", "4b", 0.0246, 0.2636, 0.1807], ["N", "4b", 0.4376, 0.2522, 0.5038]], "relaxed_in": "r²SCAN", "starting_structure": "an ordered model of a disordered alloy, made by putting other elements into a structure from the Materials Project or the Crystallography Open Database and relaxing it with the learned potential PET-OMat"}, "ground_state": {"method": "r²SCAN", "program": "dft", "energy_above_hull_meV_per_atom": 30, "magnetic_order": "none"}, "notes_on_the_results": {"notes": ["The Born charges, as means over directions and each element's atoms, are 2.77 for In, 2.70 for Ga and −2.71 for N."]}, "run_times": {"this_property": ["r²SCAN DFPT Γ-point phonons, permittivity and Born charges with their ground state (16 atoms, 96 k-points, 336-point k-mesh for the density and further k-points of its own for the field's response): 2.1 min on 16 vCPUs (AMD EPYC)."]}}